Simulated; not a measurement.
{"formula": "BaRhAs2", "space_group": "Fmm2", "property": "electric field gradients and quadrupole couplings", "method": {"name": "r²SCAN", "program": "dft", "known_error": "In our tests on 74 crystals, 83 quadrupole couplings of various elements lay typically 10% from the measured ones, and within 25% four times in five, though small ones can be far off."}, "notes": ["The gradients are for atoms at rest. Vzz is the tensor's principal value of largest size. A coupling is the size of eQVzz/h, for the isotope's tabulated quadrupole moment Q (Stone, IAEA, INDC(NDS)-0833, 2021). A site's number counts its element's sites in the structure's order."], "caution": "Some of these results are doubtful; see the notes after them.", "structure": {"cell": {"a": 5.833, "b": 23.193, "c": 5.749}, "sites": [["Ba", "8c", 0, 0.1126, 0], ["Rh", "8b", 0.25, 0.25, 0.2487], ["As", "8c", 0, 0.1919, 0.4987], ["As", "8d", 0.211, 0, 0.2782]], "relaxed_in": "r²SCAN", "starting_structure": "a calculated one from the Alexandria database"}, "values": {"sites": {"Ba": {"Vzz_1e21_V_per_m2": -9.24, "asymmetry": 0.07, "isotope": "137Ba", "quadrupole_coupling_size_MHz": 52.7, "highest_NQR_line_MHz": 26.4}, "Rh": {"Vzz_1e21_V_per_m2": -0.84, "asymmetry": 0.48}, "As1": {"Vzz_1e21_V_per_m2": -5.13, "asymmetry": 0.01, "Vzz_axis": "along b", "isotope": "75As", "quadrupole_coupling_size_MHz": 38.6, "highest_NQR_line_MHz": 19.3}, "As2": {"Vzz_1e21_V_per_m2": -34.3, "asymmetry": 0.24, "Vzz_axis": "along b", "isotope": "75As", "quadrupole_coupling_size_MHz": 258, "highest_NQR_line_MHz": 130}}}, "ground_state": {"method": "r²SCAN", "program": "dft", "energy_above_hull_meV_per_atom": 62, "magnetic_order": "none"}, "notes_on_the_results": {"notes": ["By Löwdin's projections, As1's p orbital along the axis of Vzz holds 1.23 electrons, and the two across it 1.17 each on average; As2's p orbital along the axis of Vzz holds 1.48 electrons, and the two across it 0.98 each on average. These counts move charge from anions to cations, so they compare only between sites with like neighbours, and to about 0.03 electron. In our tests such counts followed large changes of a gradient, but not always those of about 10%.", "At Ba and Rh, a coarser mesh of k-points may change the gradient by up to a quarter, or by 0.04 × 10²¹ V/m² where it is small.", "The remaining notes are on the crystal's structure and ground state.", "Another structure of this formula, one from Alexandria in space group Cmcm, lies 12 meV per atom below the crystal."]}, "run_times": {"this_property": ["r²SCAN single point with electric field gradients, 2 runs (8 atoms): 21 s (1,024 k-points) and 27 s (2,016 k-points) on 16 vCPUs (AMD EPYC).", "r²SCAN single point (8 atoms, 576 k-points): 45 s on 4 vCPUs (AMD EPYC).", "Together these used 16 vCPU-minutes."]}}